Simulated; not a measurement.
{"formula": "Ba8InSn2", "space_group": "Immm", "property": "magnetic ground state among collinear orders", "method": {"name": "r²SCAN", "program": "dft", "known_error": "On metals with no moment on V to Ni or in an f shell in our tests, it told rightly whether a magnet has a net moment or is an antiferromagnet in 4 of 7, gave moments to 7 of 18 that have no magnetic order, and made weak magnets' moments several times too large. Its competing phases and elements may have used any of our builds. Put on one zero, their energies agreed within 0.13 meV per atom in nine of ten, but about one magnetic run in fifty ended in another state."}, "notes": ["The moments are spins alone, and a site's is that within a sphere whose radius is about 0.4 of its atom's shortest bond.", "A label such as Ba1 counts that element's sites, in the structure's order.", "The values with spin–orbit coupling rest on a further run, with no atom moved and the spins started along c. All the others leave it out.", "The polarisation is averaged over about 0.1 eV."], "caution": "Some of these results are doubtful; see the notes after them.", "structure": {"cell": {"a": 5.783, "b": 9.767, "c": 17.281}, "sites": [["Ba", "4g", 0, 0.3171, 0], ["Ba", "4i", 0, 0, 0.1432], ["Ba", "8l", 0, 0.222, 0.3425], ["In", "2b", 0, 0.5, 0.5], ["Sn", "4j", 0.5, 0, 0.3098]], "relaxed_in": "r²SCAN", "starting_structure": "a calculated one from the Alexandria database"}, "values": {"magnetic_order": "ferromagnetic", "kind_of_order_is_decided_in_this_method": false, "net_moment_μB_per_formula_unit": 2.52, "magnetisation_T": 0.06, "site_moments_μB": {"Ba1": 0.12, "Ba2": 0.17, "Ba3": 0.09, "In": -0.04, "Sn": -0.05}, "spin_polarisation_at_fermi_level_percent": 28, "with_spin_orbit": {"sizes_of_spin_moments_μB": {"Ba": 0.12}, "net_spin_moment_μB_per_formula_unit": 2.55}, "without_it_on_the_same_k_points": {"sizes_of_spin_moments_μB": {"Ba": 0.12}, "net_spin_moment_μB_per_formula_unit": 2.55}, "list_of_orders": [{"order": "parallel spins", "energy_meV_per_magnetic_atom": 0}, {"order": "parallel spins on Ba2 with the smaller Ba2 opposed (0.2 μB on only half of the Ba)", "energy_meV_per_magnetic_atom": 1.0}, {"order": "no moments", "energy_meV_per_magnetic_atom": 11.6}]}, "ground_state": {"method": "r²SCAN", "program": "dft", "energy_above_hull_meV_per_atom": 97}, "notes_on_the_results": {"notes": ["By their coarse meshes of k-points, the list's energies can be several meV off.", "The magnetic order is undecided, since the lowest states are too close to rank with confidence. One of them has a net moment of 0.9 μB per formula unit, and the values are for another. DFT often gives a metal weak moments that the real one lacks, so this one's may not be real.", "No state is clearly lower than this one, of those found from nine collinear starts. The list's distances and energies, per Ba, are from rougher runs with fewer k-points, on the structure relaxed from parallel spins. With the two compared states relaxed and with the full k-points, the best other state lies 5.2 meV per Ba higher. One rougher run, whose opposed spins are slight within the atomic spheres, ended 1.1 meV per Ba above parallel spins, and isn't counted among the other states. So parallel spins may lead by less or not at all."]}}